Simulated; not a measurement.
{"material": "amorphous SiO₂/largely crystalline HfO₂ with an oxide layer of 50% B and 50% Ba, at 10.9×10¹⁴ cations/cm²", "family": "thinner and thicker dipole layers between amorphous silica and largely crystalline hafnia", "design": {"dopant": "B", "codopant": "Ba", "share": 50, "cations": 12}, "added_cations_1e14_per_cm2": {"B": 5.44, "Ba": 5.44}, "method": "Learned potentials made this structure. NEP89 quenched the two films, and PET-MAD relaxed them, and then, with every mass set to 25 u, melted the middle of the stack at 5000 K, held it at 3200 K for 4.5 ps, cooled it to 1400 K in 9 ps and then to 100 K, and relaxed it. r²SCAN at 500 eV (PAW, Γ point, dipole correction) then relaxed it for up to 12 steps, towards 0.12 eV/Å. Atoms tagged 0 stayed where the potentials put them, and those tagged 2 moved as one body. The undoped stacks' and crystalline oxides' values were calculated beforehand in the DFT code, with the same PAW files. A threshold shift is the vacuum step of a blank, which is the same stack with a layer of HfO₂, less this stack's. The blank's layer has as many cations as this one. What HSE06 adds to the blank is taken from a blank with eight. No cell was tested for whether bonds still join the silica to the hafnia.", "check_against_measurements": "At this dose the method failed its check. With La, Al and Y, mean shifts from the blank were 0.37 V off, where predicting no shift gives 0.29, though the three came out in the measured order. From the stack with no layer, which wasn't the check's zero, they were 0.20 V off. The measured values were interpolated or scaled from other doses, and the other elements and quantities are unchecked at this one. No measured shift was compared for B. No measured shift was compared for Ba.", "limits": "There is no silicon channel, gate metal or fixed charge, and the layer was put at the interface by hand. The potentials have no explicit long-range electrostatics. PET-MAD's energies favour large dipoles more than r²SCAN's do, so it probably exaggerates differences between layers. The slab's free faces can set its gap. The melt's height is fixed by an assumed volume for each oxide, which the added thickness mostly repeats.", "note": "This is one small glass. Its step scatters from glass to glass by 0.6 to 1.2 V, depending on the layer, so only the mean of many is a prediction. A state's shares are as the DFT code divides it among the atoms, and another division would give other shares.", "zero_of_the_shifts": "The blank only adds HfO₂ to HfO₂, which should shift nothing, yet its vacuum step lies 0.41 ± 0.05 V from that of the stack with no layer, for an unknown cause. So the zero of these shifts is unsure by about that much, and those from the blank were mostly more negative than the measured ones.", "threshold_shift_of_all_cells_V": {"mean": -1.171, "standard_error": 0.091, "cells": 126, "mean_from_the_stack_with_no_layer": -0.758}, "r2SCAN": {"vacuum_step_hafnia_less_silica_eV": 0.754, "slab_gap_eV": 3.123, "highest_filled_state_shares": {"Si": 0.0, "O": 0.94, "Hf": 0.06, "B": 0.0, "Ba": 0.0}, "lowest_empty_state_shares": {"Si": 0.22, "O": 0.74, "Hf": 0.0, "B": 0.01, "Ba": 0.04}, "threshold_shift_V": -3.337, "largest_force_left_eV_per_angstrom": 0.189, "dopants": {"B": {"effective_coordination_number": 2.91, "oxygen_bond_angstrom": 1.37, "share_of_its_oxygens_on_Si": 0.28, "share_of_its_oxygens_on_Hf": 0.5}, "Ba": {"effective_coordination_number": 5.3, "oxygen_bond_angstrom": 2.696, "share_of_its_oxygens_on_Si": 0.58, "share_of_its_oxygens_on_Hf": 0.35}}, "Si_O_Si_bridges": 42, "oxygens_on_one_Si": 12, "O_O_bonds": 0}, "structure_from_the_learned_potentials": {"cell_angstrom": [10.5, 10.5, 30.0], "elements": "Si O O O O O Si O O O O O Si Si O Si O O O Si O O O Si O Si Si Si O O Si Si O Si Si Si O O O Si Si O Si O O Si O O O O O Si O Si O O O O Si O Si O Si O O O O O O O O O O O O O O O Hf Hf O O O O O Hf Hf Hf Hf O O O O O O O Hf O Hf Hf O Hf O Hf Hf O O O O O Hf O O O O O O Hf O O O Hf O O Hf Hf O Hf O O Hf O Hf Hf O Hf O O O O O O Hf Hf B Ba Ba Ba O O O O O O B B O O O O O B B Ba O O Ba O Ba B O", "tags": "110111110011111110000100100001110110001000001000001010101010001011100111111222121221212111212211212222212221112112122112121111122212212211122211111111111111111111111111111", "positions_angstrom": [[10.005, 2.619, 11.458], [0.923, 10.291, 13.149], [5.498, 1.942, 7.625], [4.388, 8.293, 11.014], [5.389, 3.297, 16.06], [2.714, 6.313, 10.528], [1.951, 6.288, 9.121], [5.007, 2.308, 12.134], [8.62, 5.064, 6.526], [3.021, 6.167, 7.832], [2.469, 1.688, 14.293], [8.697, 2.398, 12.409], [5.794, 9.018, 10.718], [6.281, 4.264, 15.1], [0.702, 5.225, 9.188], [7.276, 8.31, 13.32], [3.593, 6.652, 12.928], [2.45, 4.68, 5.623], [6.457, 4.384, 7.855], [3.416, 8.642, 6.087], [3.221, 0.674, 7.266], [8.442, 5.679, 9.046], [1.993, 8.897, 6.883], [6.089, 3.212, 6.803], [7.667, 9.553, 14.215], [8.752, 9.887, 7.148], [2.376, 6.126, 6.317], [6.188, 8.374, 7.638], [5.011, 3.895, 5.8], [3.858, 1.818, 9.74], [3.159, 7.467, 11.594], [4.333, 1.23, 11.196], [9.232, 0.253, 5.848], [9.784, 5.452, 9.995], [9.816, 6.729, 12.782], [0.744, 7.982, 7.409], [3.233, 3.182, 7.618], [9.786, 8.64, 7.32], [1.123, 7.682, 8.947], [7.53, 5.58, 7.642], [8.826, 3.444, 6.427], [0.48, 1.343, 7.466], [0.002, 1.269, 5.906], [3.533, 9.895, 5.056], [10.471, 5.513, 13.565], [3.462, 3.5, 6.019], [7.404, 2.807, 5.956], [4.726, 8.61, 7.02], [8.807, 0.345, 8.467], [3.287, 2.171, 5.112], [5.852, 7.662, 13.829], [3.953, 1.818, 8.167], [0.877, 2.346, 12.292], [2.821, 0.724, 5.659], [9.601, 4.083, 10.855], [9.991, 2.781, 5.499], [6.992, 8.741, 11.746], [9.069, 2.975, 7.969], [5.221, 6.33, 13.141], [6.768, 6.92, 7.22], [9.789, 1.638, 8.526], [0.836, 6.633, 6.479], [1.87, 1.125, 12.946], [7.237, 9.408, 6.974], [5.441, 0.098, 10.814], [10.15, 1.738, 10.096], [7.22, 3.612, 13.861], [3.229, 7.18, 5.406], [1.272, 0.677, 5.145], [9.848, 6.604, 11.129], [5.181, 5.073, 14.181], [6.231, 8.578, 9.226], [3.48, 5.012, 17.534], [3.651, 5.317, 21.253], [6.188, 5.135, 21.098], [10.052, 5.184, 24.894], [1.995, 5.19, 24.934], [7.564, 3.442, 23.126], [5.71, 4.784, 17.86], [0.847, 10.435, 24.514], [4.269, 3.722, 19.258], [10.09, 3.434, 22.937], [1.997, 8.684, 24.934], [5.129, 10.173, 16.654], [4.797, 5.196, 24.875], [10.262, 10.293, 20.772], [3.428, 8.689, 23.399], [10.398, 3.316, 20.831], [2.574, 5.132, 19.547], [3.623, 8.698, 21.312], [4.799, 1.696, 24.877], [4.411, 6.667, 16.268], [10.089, 6.936, 22.938], [4.838, 6.941, 22.917], [3.871, 7.104, 19.284], [8.781, 1.897, 21.191], [8.68, 5.192, 23.422], [1.101, 4.988, 21.03], [8.68, 1.692, 23.421], [0.848, 6.937, 24.516], [7.566, 6.944, 23.126], [6.088, 10.444, 24.509], [4.797, 8.694, 24.873], [2.383, 8.614, 19.536], [0.849, 3.436, 24.516], [2.309, 10.436, 23.116], [4.837, 3.439, 22.921], [6.795, 3.536, 18.968], [9.124, 5.185, 21.217], [0.788, 1.472, 20.703], [6.09, 3.443, 24.509], [2.114, 5.863, 15.785], [6.21, 6.596, 18.7], [7.237, 5.194, 24.938], [0.941, 8.665, 21.084], [2.312, 3.439, 23.119], [10.053, 8.692, 24.893], [7.738, 8.505, 19.568], [6.204, 1.418, 20.417], [1.999, 1.686, 24.933], [6.111, 8.687, 20.68], [6.09, 6.944, 24.506], [7.014, 0.962, 17.522], [3.606, 10.323, 19.302], [5.173, 6.782, 20.851], [4.711, 8.119, 17.536], [8.592, 10.334, 19.451], [3.429, 1.689, 23.402], [7.24, 1.695, 24.944], [7.562, 10.446, 23.127], [5.347, 3.327, 20.846], [7.237, 8.695, 24.939], [3.428, 5.191, 23.401], [4.76, 10.487, 20.865], [2.309, 6.939, 23.114], [8.68, 8.695, 23.42], [8.858, 8.539, 21.302], [2.884, 8.666, 17.53], [3.862, 1.756, 21.346], [4.836, 10.442, 22.92], [10.057, 1.686, 24.89], [10.088, 10.432, 22.934], [10.415, 6.728, 20.854], [7.82, 1.796, 19.263], [0.324, 2.828, 18.193], [5.873, 0.914, 14.453], [9.928, 5.836, 16.224], [6.666, 3.854, 10.965], [8.563, 1.894, 14.768], [0.013, 8.172, 13.188], [1.277, 3.574, 18.91], [9.568, 2.92, 18.844], [0.582, 2.124, 17.106], [6.686, 9.1, 17.898], [8.249, 2.645, 13.754], [3.241, 5.896, 16.49], [2.971, 0.645, 11.849], [9.459, 7.488, 19.0], [8.302, 7.023, 13.309], [5.858, 5.911, 11.761], [0.472, 9.434, 18.764], [6.308, 10.324, 17.349], [0.994, 8.971, 12.733], [3.177, 1.711, 17.556], [7.074, 5.13, 16.221], [10.098, 8.247, 16.852], [9.96, 0.029, 15.665], [1.364, 6.748, 19.279], [2.38, 4.345, 13.82], [10.251, 8.403, 18.163], [1.98, 8.505, 11.921]]}, "structure_after_r2SCAN": {"cell_angstrom": [10.5, 10.5, 30.0], "elements": "Si O O O O O Si O O O O O Si Si O Si O O O Si O O O Si O Si Si Si O O Si Si O Si Si Si O O O Si Si O Si O O Si O O O O O Si O Si O O O O Si O Si O Si O O O O O O O O O O O O O O O Hf Hf O O O O O Hf Hf Hf Hf O O O O O O O Hf O Hf Hf O Hf O Hf Hf O O O O O Hf O O O O O O Hf O O O Hf O O Hf Hf O Hf O O Hf O Hf Hf O Hf O O O O O O Hf Hf B Ba Ba Ba O O O O O O B B O O O O O B B Ba O O Ba O Ba B O", "tags": "110111110011111110000100100001110110001000001000001010101010001011100111111222121221212111212211212222212221112112122112121111122212212211122211111111111111111111111111111", "positions_angstrom": [[9.999, 2.545, 11.438], [0.842, 10.141, 13.05], [5.498, 1.942, 7.625], [4.321, 8.217, 10.958], [5.298, 2.924, 15.826], [2.695, 6.197, 10.505], [1.928, 6.241, 9.106], [4.892, 2.257, 12.134], [8.62, 5.064, 6.526], [3.021, 6.167, 7.832], [2.455, 1.484, 14.242], [8.68, 2.262, 12.33], [5.736, 8.938, 10.718], [6.186, 3.988, 14.992], [0.682, 5.173, 9.119], [7.24, 8.093, 13.254], [3.556, 6.563, 12.914], [2.45, 4.68, 5.623], [6.457, 4.384, 7.855], [3.416, 8.642, 6.087], [3.221, 0.674, 7.266], [8.441, 5.662, 9.033], [1.993, 8.897, 6.883], [6.089, 3.212, 6.803], [7.636, 9.341, 14.122], [8.752, 9.887, 7.148], [2.376, 6.126, 6.317], [6.188, 8.374, 7.638], [5.011, 3.895, 5.8], [3.867, 1.76, 9.729], [3.13, 7.358, 11.572], [4.269, 1.15, 11.201], [9.232, 0.253, 5.848], [9.782, 5.384, 9.965], [9.818, 6.554, 12.745], [0.744, 7.982, 7.409], [3.233, 3.182, 7.618], [9.786, 8.64, 7.32], [1.124, 7.65, 8.938], [7.53, 5.58, 7.642], [8.826, 3.444, 6.427], [0.48, 1.343, 7.466], [0.002, 1.269, 5.906], [3.533, 9.895, 5.056], [10.421, 5.264, 13.423], [3.462, 3.5, 6.019], [7.404, 2.807, 5.956], [4.726, 8.61, 7.02], [8.807, 0.345, 8.467], [3.287, 2.171, 5.112], [5.847, 7.434, 13.809], [3.953, 1.818, 8.167], [0.854, 2.226, 12.275], [2.821, 0.724, 5.659], [9.594, 4.004, 10.805], [9.991, 2.781, 5.499], [6.928, 8.566, 11.701], [9.069, 2.975, 7.969], [5.169, 6.157, 13.085], [6.768, 6.92, 7.22], [9.789, 1.638, 8.526], [0.836, 6.633, 6.479], [1.808, 0.963, 12.908], [7.237, 9.408, 6.974], [5.403, 0.02, 10.884], [10.196, 1.694, 10.069], [7.218, 3.394, 13.802], [3.229, 7.18, 5.406], [1.272, 0.677, 5.145], [9.899, 6.535, 11.082], [5.164, 4.829, 14.021], [6.197, 8.586, 9.212], [3.397, 4.445, 17.313], [3.177, 4.764, 20.885], [5.678, 4.361, 20.737], [9.642, 4.432, 24.544], [1.585, 4.437, 24.583], [7.153, 2.689, 22.775], [5.545, 4.211, 17.779], [0.437, 9.682, 24.163], [3.909, 2.967, 18.996], [9.68, 2.681, 22.586], [1.586, 7.931, 24.583], [4.807, 9.686, 16.217], [4.387, 4.443, 24.524], [9.834, 9.547, 20.436], [3.018, 7.936, 23.048], [10.018, 2.58, 20.515], [2.227, 4.382, 19.209], [3.201, 7.99, 20.949], [4.388, 0.943, 24.526], [4.014, 6.255, 15.99], [9.679, 6.183, 22.587], [4.428, 6.188, 22.566], [3.633, 6.606, 18.823], [8.391, 1.143, 20.846], [8.27, 4.439, 23.071], [0.701, 4.236, 20.653], [8.27, 0.939, 23.07], [0.438, 6.184, 24.165], [7.156, 6.191, 22.775], [5.678, 9.691, 24.158], [4.387, 7.941, 24.522], [1.948, 7.893, 19.207], [0.439, 2.683, 24.165], [1.899, 9.683, 22.765], [4.427, 2.686, 22.57], [6.496, 2.779, 18.712], [8.726, 4.442, 20.865], [0.392, 0.733, 20.37], [5.68, 2.69, 24.158], [1.83, 5.18, 15.722], [6.175, 5.922, 18.712], [6.827, 4.441, 24.588], [0.549, 7.919, 20.756], [1.902, 2.686, 22.768], [9.643, 7.94, 24.542], [7.283, 7.69, 19.23], [5.856, 0.605, 20.016], [1.589, 0.933, 24.582], [5.772, 7.992, 20.486], [5.68, 6.191, 24.155], [6.769, 0.288, 17.078], [3.487, 9.41, 18.787], [4.78, 6.109, 20.512], [4.053, 7.863, 17.131], [8.208, 9.578, 19.095], [3.019, 0.936, 23.051], [6.83, 0.942, 24.593], [7.152, 9.693, 22.776], [5.009, 2.488, 20.53], [6.827, 7.942, 24.588], [3.018, 4.438, 23.05], [4.438, 9.687, 20.509], [1.899, 6.186, 22.763], [8.27, 7.942, 23.069], [8.465, 7.766, 20.945], [2.19, 8.136, 17.082], [3.507, 0.959, 20.962], [4.426, 9.689, 22.569], [9.647, 0.933, 24.539], [9.678, 9.68, 22.584], [10.021, 5.988, 20.523], [7.516, 1.014, 18.932], [0.041, 2.043, 17.893], [5.877, 0.716, 14.402], [9.746, 5.169, 16.157], [6.644, 3.74, 11.019], [8.661, 1.713, 14.692], [0.02, 7.982, 13.204], [0.972, 2.88, 18.513], [9.267, 2.149, 18.492], [0.376, 1.261, 16.888], [6.128, 8.528, 17.706], [8.276, 2.452, 13.71], [3.022, 5.341, 16.326], [2.888, 0.531, 11.764], [9.116, 6.754, 18.677], [8.276, 6.826, 13.18], [5.731, 5.815, 11.648], [0.05, 8.742, 18.479], [5.962, 9.705, 17.005], [0.944, 8.815, 12.681], [2.934, 1.158, 17.236], [6.905, 4.784, 16.196], [9.598, 7.624, 16.556], [9.788, -0.574, 15.494], [1.068, 6.037, 18.931], [2.385, 4.146, 13.588], [9.807, 7.738, 17.865], [1.922, 8.368, 11.855]]}, "run_times": ["melt and quench of 2 cells with the learned potential PET-MAD, 64 runs (171 atoms): 2,115 to 7,243 s each on 4 vCPUs (AMD EPYC, Intel Xeon).", "r²SCAN relaxation, 126 runs (171 atoms): 145 to 894 s each on 16 vCPUs (AMD EPYC, Intel Xeon).", "HSE06 single point, 4 runs (171 atoms): 556 to 896 s each on 16 vCPUs (AMD EPYC, Intel Xeon)."]}